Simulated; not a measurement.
{"formula": "Ni9IrZn2", "space_group": "P4/mmm", "property": "orbital make-up of the electronic states", "method": {"name": "r²SCAN, with Löwdin's projections of the states", "program": "our DFT code", "known_error": "In our tests on 61 crystals, our DFT code and VASP agreed within 0.05 eV on a centre and 1 point on a share nine times in ten, but another choice of orbitals often changes a share by 10 to 60% of itself, and typically moves a centre by 0.1 eV, or by 0.3 for an early metal's d and 0.7 for a metal's p."}, "notes": ["Our DFT code projects the states on free atoms' orbitals, made orthogonal by Löwdin's method, and our own script averages over energy, so counts and shares are approximate.", "A shell's centre is the mean energy of the middle 80% of its filled states, over all its element's atoms, and its marks are the means around their 10% and 90% points. Its count includes its share of the bonds, so a formally empty shell has one too.", "In our tests against measurement (in arXiv:1505.05245 and arXiv:2007.11150), r²SCAN put the d states of Zn and Cd 1.6 to 3.2 eV too high.", "Energies are from the Fermi level, and states are counted down to −12 eV, or −17 for Zn 3d. A shell may have gaps between its marks, so its centre is a mean and needn't be a level. Weight in a distant band can pull a mark far out, and the centre too.", "Densities of states are of both spins, and are converged to about 5%, except beside narrow peaks and in dips. Those at the Fermi level are averaged over about 0.1 eV, so beside a steep edge they take in its tail.", "The rest of the states lies in shells that aren't named, such as most elements' outer s, or in no orbital, as between the atoms. Most metals' empty p shells aren't projected on, so their neighbours' counts and shares take in part of that weight.", "These states are calculated without spin–orbit coupling, which would split Ir 5d.", "The remaining notes are on the crystal's structure and ground state.", "The magnetic orders were compared without spin–orbit coupling, which is strong on Ir, and can change which is lowest.", "r²SCAN can give a metal moments that are too large, or that the real one lacks, and can choose the wrong order."], "caution": "The crystal's structure or ground state is in some doubt; see the notes after the results.", "values": {"filled_shells": {"Ni 3d": {"electrons_per_atom": 8.9, "centre_eV": -2.06, "lower_mark_eV": -4.0, "upper_mark_eV": -0.7}, "Ir 5d": {"electrons_per_atom": 8.1, "centre_eV": -3.68, "lower_mark_eV": -5.7, "upper_mark_eV": -0.6}, "Zn 3d": {"electrons_per_atom": 10.0, "centre_eV": -7.31, "lower_mark_eV": -7.5, "upper_mark_eV": -6.5}}, "states_at_the_fermi_level_per_eV_per_atom": 0.78, "mean_states_per_eV_per_atom_in_ranges_from_the_fermi_level": {"−1.5 to 0 eV": 1.79, "−0.3 to 0 eV": 0.78, "0 to 0.3 eV": 0.83, "0 to 1.5 eV": 0.57}, "shares_at_the_fermi_level_percent": {"Ni 3d": 76, "Ir 5d": 10, "the rest": 14}, "states_at_the_fermi_level_per_eV_per_atom_of_its_element": {"Ni 3d": 0.79, "Ir 5d": 0.95, "Zn 3d": 0.015}}, "structure": {"cell": {"a": 3.567, "c": 10.571}, "sites": [["Ni", "1a", 0, 0, 0], ["Ni", "2e", 0, 0.5, 0.5], ["Ni", "2g", 0, 0, 0.3347], ["Ni", "4i", 0, 0.5, 0.1691], ["Ir", "1c", 0.5, 0.5, 0], ["Zn", "2h", 0.5, 0.5, 0.3371]], "relaxed_in": "r²SCAN", "starting_structure": "a calculated one from the Alexandria database"}, "ground_state": {"method": "r²SCAN", "program": "our DFT code", "energy_above_hull_meV_per_atom": 12, "magnetic_order": "ferromagnetic", "kind_of_order_is_decided_in_this_method": false}, "notes_on_the_results": {"notes": ["Within 1.5 eV of the Fermi level the density of states, per eV and atom and averaged over about 0.1 eV, is highest (2.47) at −0.85 eV. Within 1.5 eV of the Fermi level it is lowest (0.31) at +1.35 eV.", "The remaining notes are on the crystal's structure and ground state.", "The magnetic order is undecided, since the lowest states are too close to rank with confidence."]}, "run_times": {"this_property": ["Our DFT code, r²SCAN single point with density of states (12 atoms, 400 k-points, 2,268-point k-mesh for the density of states, spin-polarised): 66 s on 16 vCPUs (Intel Xeon)."]}}